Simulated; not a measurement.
{"formula": "Na3RhH6", "space_group": "Pnma", "property": "dielectric response", "method": {"name": "r²SCAN perturbation theory, at 0 K", "program": "dft", "known_error": "In our tests against measurements, in r²SCAN, electronic permittivities under 5, in transition metals' compounds, were typically 10% off (4 crystals), and static ones under 20 were 4% off (85, mostly measured at room temperature)."}, "notes": ["The indices and the reflectance, at normal incidence, hold well below the gap and above the vibrations, and the polarisability is by Clausius and Mossotti's relation. A single permittivity is a mean over directions, and the single index and the reflectance follow from the mean electronic permittivity. The principal indices are listed lowest first, and the birefringence is their spread.", "Tensors have x along a and y in the plane of a and b, and a Born tensor is that of the atom at its site's listed position, with a row for each direction of the field. An element's sites are numbered in the structure's order.", "The listed frequencies are harmonic, at Γ and transverse, with each degenerate set given once. Stability away from Γ wasn't calculated.", "The remaining notes are on the crystal's structure and ground state.", "The gap in r²SCAN is typically 20 to 30% too narrow, by our tests."], "values": {"static_permittivity": 7.92, "electronic_permittivity": 3.21, "ionic_permittivity": 4.71, "refractive_index": 1.79, "principal_refractive_indices": [1.77, 1.796, 1.813], "birefringence": 0.044, "reflectance_below_the_gap": 0.081, "electronic_polarisability_Å3_per_formula_unit": 11.6, "static_permittivity_tensor": [[7.73, 0, 0], [0, 8.92, 0], [0, 0, 7.12]], "electronic_permittivity_tensor": [[3.22, 0, 0], [0, 3.29, 0], [0, 0, 3.13]], "born_charges_e": [{"site": "Na1", "mean": 1.07, "tensor": [[1.28, 0, 0.01], [0, 0.84, 0], [0.06, 0, 1.09]]}, {"site": "Na2", "mean": 1.02, "tensor": [[0.72, 0, 0.1], [0, 1.21, 0], [0.17, 0, 1.11]]}, {"site": "Na3", "mean": 1.0, "tensor": [[1.05, 0, 0.08], [0, 1.08, 0], [0.09, 0, 0.87]]}, {"site": "Rh", "mean": -0.85, "tensor": [[-0.78, 0, 0], [0, -0.78, 0], [-0.05, 0, -1.0]]}, {"site": "H1", "mean": -0.35, "tensor": [[-0.32, 0, 0.59], [0, 0.04, 0], [0.53, 0, -0.77]]}, {"site": "H2", "mean": -0.37, "tensor": [[-0.29, 0, 0.57], [0, 0.07, 0], [0.53, 0, -0.88]]}, {"site": "H3", "mean": -0.36, "tensor": [[-0.41, -0.49, -0.27], [-0.54, -0.57, -0.33], [-0.24, -0.25, -0.1]]}, {"site": "H4", "mean": -0.4, "tensor": [[-0.42, -0.5, 0.27], [-0.58, -0.66, 0.36], [0.25, 0.3, -0.11]]}], "infrared_active_frequencies_cm-1": [68, 71, 109, 119, 129, 143, 143, 148, 160, 161, 176, 177, 177, 194, 211, 219, 227, 289, 428, 442, 451, 714, 741, 747, 748, 793, 799, 824, 842, 847, 850, 914, 915, 980, 981, 1488, 1559, 1570, 1648, 1718, 1882, 1906, 1909, 2004, 2006], "permittivity_that_each_adds": [0.06, 0.17, 0.44, 0.1, 0.06, 0.02, 0.87, 0.16, 0.48, 0.71, 0.34, 0.38, 0.33, 0.04, 0.0, 0.01, 0.0, 0.0, 0.0, 0.01, 0.0, 0.01, 0.0, 0.0, 0.0, 0.0, 0.0, 0.0, 0.01, 0.0, 0.01, 0.0, 0.0, 0.0, 0.0, 0.2, 0.15, 0.02, 0.11, 0.01, 0.0, 0.0, 0.0, 0.0, 0.0], "other_optical_frequencies_cm-1": [62, 64, 65, 69, 80, 82, 108, 121, 121, 122, 134, 135, 136, 139, 149, 161, 165, 165, 173, 178, 179, 179, 180, 190, 191, 193, 202, 229, 245, 258, 262, 429, 434, 436, 438, 443, 710, 716, 719, 738, 739, 742, 747, 749, 795, 800, 825, 827, 830, 835, 838, 850, 851, 855, 915, 916, 980, 984, 1494, 1507, 1529, 1589, 1629, 1649, 1718, 1881, 1884, 1886, 1906, 1906, 2003, 2004], "highest_polar_longitudinal_frequency_cm-1": 2006}, "structure": {"cell": {"a": 9.262, "b": 5.199, "c": 9.531}, "sites": [["Na", "4c", 0.0448, 0.25, 0.1272], ["Na", "4c", 0.2183, 0.25, 0.7505], ["Na", "4c", 0.397, 0.25, 0.0326], ["Rh", "4c", 0.2215, 0.25, 0.3996], ["H", "4c", 0.1263, 0.25, 0.545], ["H", "4c", 0.3118, 0.25, 0.25], ["H", "8d", 0.1093, 0.0308, 0.3372], ["H", "8d", 0.1694, 0.5225, 0.9635]], "relaxed_in": "r²SCAN", "starting_structure": "a calculated one from the Materials Project"}, "ground_state": {"method": "r²SCAN", "program": "dft", "energy_above_hull_meV_per_atom": 0, "magnetic_order": "none"}, "notes_on_the_results": {"notes": ["Of the 4.71 that the ions add to the mean permittivity, 0.87 comes from the vibration at 143 cm⁻¹ (kinetic energy 78% Na and 19% Rh), 0.71 from that at 161 cm⁻¹ (68% Na and 30% Rh) and 0.48 from that at 160 cm⁻¹ (73% Na and 26% Rh). The lowest vibration that adds 0.1 or more is at 71 cm⁻¹ (90% Na), and adds 0.17. The polar vibrations' mean frequency, weighted by what each adds and taken over inverse squares, is 147 cm⁻¹. That leaves out those under 71 cm⁻¹, which together add only 0.06.", "The lowest optical vibration's kinetic energy is 75% Rh and 17% Na, and the highest one's 100% H.", "The structure's symmetry forbids piezoelectricity."]}, "run_times": {"this_property": ["r²SCAN DFPT Γ-point phonons, permittivity and Born charges with their ground state (40 atoms, 24 k-points, further k-points of its own for the field's response): 1.9 min on 16 vCPUs (Intel Xeon)."]}}